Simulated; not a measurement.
{"formula": "Mn2AsP", "space_group": "Pmmn", "property": "altermagnetism and spin splitting", "method": {"name": "r²SCAN", "program": "dft", "known_error": "Its classing of a given order agreed with a second analysis for all 137 antiferromagnets in our tests, so it is as sure as the calculated order and structure."}, "notes": ["These values belong to the calculated collinear order, which may well not be the real one, and another order would have others.", "The remaining notes are on the crystal's structure and ground state.", "r²SCAN can give a metal moments that are too large, or that the real one lacks, and can choose the wrong order.", "r²SCAN's large moments on Mn made several metals' volumes over 5% too large in our tests."], "caution": "The crystal's structure or ground state is in some doubt; see the notes after the results.", "structure": {"origin_choice": 2, "cell": {"a": 3.604, "b": 5.744, "c": 6.132}, "sites": [["Mn", "4e", 0.25, 0.0005, 0.2217], ["As", "2a", 0.25, 0.25, 0.5826], ["P", "2b", 0.25, 0.75, 0.9082]], "relaxed_in": "r²SCAN", "starting_structure": "a calculated one from the Open Quantum Materials Database"}, "values": {"is_altermagnet": false, "largest_spin_moment_within_a_sphere_μB": 3.42, "best_other_order_less_best_altermagnet_meV_per_magnetic_atom": -98}, "ground_state": {"method": "r²SCAN", "program": "dft", "energy_above_hull_meV_per_atom": 11, "magnetic_order": "antiferromagnetic"}, "notes_on_the_results": {"notes": ["In the calculated order, spins are parallel out to 2.87 Å, and opposed in all of the Mn–Mn pairs at 3.26 Å and in none at 3.60 Å. The real crystal's pattern can be another.", "It isn't an altermagnet, since a translation takes one spin's atoms to the other's, which makes the two spins' bands the same at every k-point. Of the orders that were searched, the best altermagnet lies 98 meV per Mn higher. That compares the best order of each sort on the structure and k-points of the search's rougher runs, and so leaves out what each gains by relaxing.", "The remaining notes are on the crystal's structure and ground state.", "The crystal's relaxation moved far from the starting structure.", "The crystal's relaxation began in space group P2_1/m with 8 atoms in the primitive cell, and ended within 0.03 Å of the higher symmetry of space group Pmmn.", "Against the structure on which the magnetic orders were first compared, the lowest one's relaxation strains the crystal by up to 3.3% and shifts atoms by up to 0.07 Å."]}}